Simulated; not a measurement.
{"formula": "Rb3NaAg2H6", "space_group": "P-3m1", "property": "effective masses", "method": {"name": "r²SCAN without spin–orbit coupling or phonons, as the bare bands' conductivity masses, averaged over each edge's carriers at 300 K", "program": "The DFT code and BoltzTraP2 26.3.1", "known_error": "In our tests against HSE06 with spin–orbit coupling, r²SCAN's mean masses were 8% off for the electrons of 12 semiconductors and 13% off for the holes of nine, which were mostly too light."}, "notes": ["A carrier's mass is the harmonic mean over directions.", "The distance to the next band is the least at one k-point, among the states within 0.1 eV of the edge.", "The remaining notes are on the crystal's structure and ground state.", "The gap in r²SCAN is typically 20 to 30% too narrow, by our tests."], "values": {"electron_mass_mₑ": 1.0, "electron_masses_by_direction_mₑ": {"in the ab plane": 0.8, "along c": 2.4}, "electron_density_of_states_mass_mₑ": 1.2, "effective_density_of_conduction_states_at_300_K_per_cm3": 3.2e+19, "conduction_bottom_at": "Γ", "distance_to_the_next_conduction_band_eV": 1.58, "hole_mass_mₑ": 1.6, "hole_masses_by_direction_mₑ": {"in the ab plane": 1.1, "along c": 7.3}, "hole_density_of_states_mass_mₑ": 6.4, "effective_density_of_valence_states_at_300_K_per_cm3": 4.1e+20, "valence_top_at": "L", "distance_to_the_next_valence_band_eV": 0.17}, "structure": {"cell": {"a": 6.313, "c": 7.377}, "sites": [["Rb", "1a", 0, 0, 0], ["Rb", "2d", "1/3", "2/3", 0.2906], ["Na", "1b", 0, 0, 0.5], ["Ag", "2d", "1/3", "2/3", 0.7264], ["H", "6i", 0.1712, 0.8288, 0.7138]], "relaxed_in": "r²SCAN", "starting_structure": "a calculated one from the Alexandria database"}, "ground_state": {"method": "r²SCAN", "program": "dft", "energy_above_hull_meV_per_atom": 25, "magnetic_order": "none"}, "run_times": {"this_property": ["r²SCAN single point with band energies, 2 runs (12 atoms, 36 k-points): 7 s (bands at 1 k-point) and 8 s (bands at 38 k-points) on 4 vCPUs (Intel Xeon).", "r²SCAN single point with band energies, 4 runs (12 atoms, 36 k-points): from 8 s (bands at 320 k-points) to 15 s (bands at 233 k-points) on 16 vCPUs (Intel Xeon), summing to 47 s.", "BoltzTraP2, band interpolation and Boltzmann transport (12 atoms, 5 bands, 486 irreducible k-points): 6 s on 4 vCPUs (AMD EPYC).", "Together these used 14 vCPU-minutes."]}}